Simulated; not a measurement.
{"formula": "BiAsTeSe2", "space_group": "R3m", "property": "one free layer's structure and bands, and the energy to peel it off the crystal", "method": {"name": "r²SCAN+rVV10", "program": "dft", "known_error": "In our tests its exfoliation energies lay within the wide scatter of measurements for three crystals and 35% under the one measurement for a fourth, the gaps of 11 monolayers were on average a fifth narrower than tunnelling spectra give on a substrate (which itself narrows them), and the ionisation energies of three dichalcogenides were within 0.15 eV of the usual values on a substrate, so that with the narrow gaps their affinities came out 0.4 to 0.6 eV too large, while wide-gap BN's ionisation energy was 1.5 eV too small."}, "notes": ["A layer's two faces differ, and the crystal's layers all point one way, so the free layer's energy includes that of the field across it, which the crystal lacks.", "Here k is in the reciprocal vectors of the layer's cell.", "The layer is polar, so its ionisation energies and affinities are for its lower face and then its upper one, by the heights in its structure.", "The layer's values leave out spin–orbit coupling, which can narrow a gap by up to about 1 eV, and move its edges, where they have Bi or Te states.", "The shortest contact between the crystal's layers is Te–Se.", "The layer was relaxed with about 14 Å of vacuum between its images, keeping its symmetry, and wasn't tested for distortions or unstable vibrations. Its cell is converged to about 0.3% by its stress, with any steps made between relaxations in fixed cells.", "The space group and the ground state are the bulk crystal's, as are the sizes of the errors in the later notes, though their warnings about the method hold for the layer too.", "The remaining notes are on the crystal's structure and ground state.", "The ground state's two gaps alone don't show whether spin–orbit coupling has inverted the bands.", "Without spin–orbit coupling, the gap in r²SCAN+rVV10 of a compound of Pb, Bi or Po can be far wider than the real one, as it is in PbTe and Bi₂Te₃.", "With spin–orbit coupling a gap in r²SCAN+rVV10 is usually too narrow, unless the bands are inverted, so it needn't be nearer the real one than the gap without."], "caution": "Some of these results are doubtful; see the notes after them.", "values": {"exfoliation_energy_meV_per_Å2": 21.4, "exfoliation_energy_meV_per_atom": 61, "layer_band_gap_eV": 1.02, "layer_gap_is_direct": false, "layer_least_direct_gap_eV": 1.4, "layer_valence_top_at": "a point near k = (0.19, 0.05)", "layer_conduction_bottom_at": "Γ", "layer_ionisation_energy_eV": [5.33, 5.95], "layer_electron_affinity_eV": [4.31, 4.93], "layer_step_in_vacuum_level_eV": 0.63, "layer_magnetic_order": "none", "layer_thickness_between_outermost_nuclei_Å": 6.83, "layer_strain_when_freed_percent": -0.4, "layer_spacing_in_the_crystal_Å": 9.78, "shortest_contact_between_layers_Å": 3.78}, "structure": {"free_layer": {"layer_group_in_its_standard_setting": "p3m1", "cell": {"a": 4.032, "b": 4.032, "gamma": 120.0}, "columns": ["element", "x", "y", "height_Å"], "atoms": [["Bi", 0.0, 0.0, 1.8], ["As", 0.3333, 0.6667, -1.839], ["Te", 0.0, 0.0, -3.413], ["Se", 0.6667, 0.3333, -0.179], ["Se", 0.3333, 0.6667, 3.413]], "relaxed_in": "r²SCAN+rVV10"}, "bulk_crystal": {"cell": {"a": 4.049, "c": 29.335}, "sites": [["Bi", "3a", 0, 0, 0], ["As", "3a", 0, 0, 0.21], ["Te", "3a", 0, 0, 0.8235], ["Se", "3a", 0, 0, 0.3888], ["Se", "3a", 0, 0, 0.601]], "relaxed_in": "r²SCAN+rVV10", "starting_structure": "a calculated one, made by putting other elements into a structure from the Materials Project or the Crystallography Open Database and relaxing it with the learned potential PET-OMat"}}, "ground_state": {"method": "r²SCAN+rVV10", "program": "dft", "energy_above_hull_meV_per_atom": 10, "magnetic_order": "none"}, "notes_on_the_results": {"notes": ["Where the edges lie is less sure than the gap, since other valleys may come close.", "The layer's gap in HSE06 isn't given, since that is set up only for a layer with a gap of its own whose two faces' vacuum levels differ by under 0.5 eV.", "In the DFT code's r²SCAN+rVV10, with no dipole correction, the layer's gap is 0.62 eV with spin–orbit coupling and 1.02 eV without. Without the dipole correction, the field of the layer's images can move both these results, so neither can be set against the 1.02 eV that it has with that correction.", "The gap with spin–orbit coupling isn't given as a value, since its run lacks a dipole correction."]}, "run_times": {"this_property": ["r²SCAN+rVV10 single point, 8 runs (5 atoms): from 7 s (25 k-points, cell with vacuum) to 23 s (256 k-points) on 4 vCPUs (AMD EPYC), summing to 1.7 min.", "r²SCAN+rVV10 relaxation in a fixed cell, 3 runs (5 atoms, 64 k-points, cell with vacuum): from 13 s (5 steps) to 16 s (7 steps) on 4 vCPUs (AMD EPYC), summing to 43 s.", "r²SCAN+rVV10 single point with band energies, 8 runs (5 atoms, 36 k-points, cell with vacuum): from 11 s (bands at 15 k-points) to 37 s (bands at 72 k-points) on 4 vCPUs (AMD EPYC), summing to 2.5 min.", "r²SCAN+rVV10+SOC single point with band energies, 2 runs (5 atoms, 25 k-points, cell with vacuum): 11 s (bands at 13 k-points) and 15 s (with a search for the band edges over many further k-points) on 16 vCPUs (AMD EPYC).", "Together these used 27 vCPU-minutes."]}}